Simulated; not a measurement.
{"formula": "Ca2PtCu4Ge3", "space_group": "P-4m2", "property": "Bader charges", "method": {"name": "r²SCAN, with Bader's analysis of the density", "program": "our DFT code", "known_error": "In our tests on over 100 crystals, our DFT code's and VASP's mean charges of an element differed by 0.01 e in the median, and by about 0.3 e at most, in perchlorates, where our DFT code's match a calculation with all the electrons."}, "notes": ["Sites are numbered by element in the order of the structure's list, and are given only where an element's atoms differ by 0.05 e or more.", "A Bader charge is not an oxidation state: in a salt it's usually smaller, and in an alloy it also counts how the atoms share the space.", "Our own script averages the atoms' charges, and gives any maximum of the density on a bond between two like atoms of a non-metal or metalloid to those atoms.", "Electrons between the atoms, as in an electride, count as an atom's unless the density has a maximum there.", "The values leave out spin–orbit coupling."], "values": {"mean_charges_e": {"Ca": 1.42, "Pt": -0.92, "Cu": -0.18, "Ge": -0.4}, "charges_of_unlike_sites_e": {"Ge1": -0.1, "Ge2": -0.55}, "mean_basin_volumes_Å3": {"Ca": 13.4, "Pt": 23.1, "Cu": 15.2, "Ge": 20.3}}, "structure": {"cell": {"a": 4.084, "c": 10.279}, "sites": [["Ca", "2g", 0, 0.5, 0.2518], ["Pt", "1a", 0, 0, 0], ["Cu", "1c", 0.5, 0.5, 0.5], ["Cu", "1d", 0, 0, 0.5], ["Cu", "2g", 0, 0.5, 0.8584], ["Ge", "1b", 0.5, 0.5, 0], ["Ge", "2g", 0, 0.5, 0.6288]], "relaxed_in": "r²SCAN", "starting_structure": "a calculated one from the Alexandria database"}, "ground_state": {"method": "r²SCAN", "program": "our DFT code", "energy_above_hull_meV_per_atom": 99, "magnetic_order": "none"}, "run_times": {"this_property": ["Our DFT code, r²SCAN single point with Bader charges (10 atoms, 486 k-points): 76 s on 4 vCPUs (Intel Xeon)."]}}